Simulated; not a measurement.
{"formula": "AgSc(SO4)2", "space_group": "C2/m", "property": "surface energy and band edges", "of": {"face": "(1 0 -1)", "termination": "2 O, with 2 O at 0.19 Å and S at 0.63 Å beneath it as cut"}, "method": {"name": "r²SCAN on a slab, with HSE06 for the band edges that are marked so", "program": "dft", "known_error": "In our tests on ten faces, ionisation energies were on average 0.4 eV off in HSE06 and 0.8 in r²SCAN, and up to 1.1 and 1.7 too low (MgO), and seven faces' affinities 0.3 and 0.4 eV off on average, and up to 0.9 and 1.2; the surface energy is untested."}, "notes": ["The cut breaks 3.4 Sc–O (2.05 Å) bonds per nm², besides 6.9 Ag–O (2.70 Å) contacts, for the two new faces together.", "The slab is bare and stoichiometric. A learned potential (PET-OMat) chose its cut and starting positions, from which r²SCAN relaxed it, with its middle held. A reconstruction may have been missed.", "The remaining notes are on the crystal's structure and ground state.", "r²SCAN puts Cu's and Ag's filled d levels too high, so such a compound's gap is typically 0.8 to 1.5 eV too narrow, and can close."], "caution": "Some of these results are doubtful; see the notes after them.", "values": {"surface_energy_J_per_m2": 0.34, "ionisation_energy_eV": 6.83, "electron_affinity_eV": 3.21, "ionisation_energy_hse06_eV": 7.81, "electron_affinity_hse06_eV": 2.56, "gap_at_face_eV": 3.62, "tensile_surface_stress_averaged_over_directions_N_per_m": 0.9, "outer_atoms_move_out_from_slab_middle_A": {"O": {"least": -0.63, "greatest": -0.11}}}, "structure": {"cell": {"a": 8.398, "b": 5.345, "c": 7.347, "beta": 92.75}, "sites": [["Ag", "2a", 0, 0, 0], ["Sc", "2c", 0, 0, 0.5], ["S", "4i", 0.3458, 0, 0.2738], ["O", "4i", 0.2309, 0, 0.4206], ["O", "4i", 0.2692, 0, 0.0933], ["O", "8j", 0.0507, 0.2745, 0.7004]], "relaxed_in": "r²SCAN", "starting_structure": "a calculated one from the Alexandria database", "slab": {"atoms": 72, "thickness_A": 17.0, "surface_cell": {"a": 5.35, "b": 10.89, "gamma": 90.0}}}, "ground_state": {"method": "r²SCAN", "program": "dft", "energy_above_hull_meV_per_atom": 15, "magnetic_order": "none"}, "notes_on_the_results": {"notes": ["Relaxing moves O atoms by up to 1.3 Å, so the values are of a face that has rearranged, and may no longer end as it was cut."]}, "run_times": {"this_property": ["The learned potential PET-OMat, first guess at the structure, which DFT may not use (12 atoms): 9 s on 4 vCPUs (AMD EPYC).", "The learned potential PET-OMat, screening and relaxations of candidate slabs, 3 runs (at most 128 atoms): from 2.1 min (1 face) to 13 min (13 faces) on 16 vCPUs, summing to 19 min.", "r²SCAN relaxation in a fixed cell, 6 runs (cell with vacuum): from 30 s (36 atoms, 12 k-points, 9 steps) to 45 s (72 atoms, 8 k-points, 9 steps) on 16 vCPUs (AMD EPYC), summing to 3.9 min.", "r²SCAN single point, 9 runs: from 6 s (24 atoms, 60 k-points) to 42 s (72 atoms, 15 k-points, cell with vacuum) on 16 vCPUs, summing to 3.0 min.", "r²SCAN single point, 3 runs: from 9 s (12 atoms, 72 k-points) to 27 s (36 atoms, 6 k-points, cell with vacuum) on 4 vCPUs, summing to 49 s.", "r²SCAN single point with band energies, 3 runs (cell with vacuum): from 42 s (72 atoms, 8 k-points, bands at 18 k-points) to 56 s (60 atoms, 15 k-points, bands at 29 k-points) on 16 vCPUs, summing to 2.5 min.", "r²SCAN single point with band energies, 2 runs (12 atoms, bands at 1 k-point): 5 s (36 k-points) and 7 s (48 k-points) on 4 vCPUs.", "HSE06 single point with band energies (12 atoms, 36 k-points, bands at 6 k-points): 13 s on 16 vCPUs (AMD EPYC).", "HSE06 single point, 3 runs (6 k-points, cell with vacuum): from 35 s (36 atoms) to 82 s (48 atoms) on 16 vCPUs, summing to 3.1 min.", "Together these used 8.6 vCPU-hours.", "These runs were for 3 cuts of its faces together."]}}